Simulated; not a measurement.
{"reaction": "Zn(NHMe)2 → Zn(NHMe) + NHMe", "what": "Loss of NHMe from bis(methylamido)zinc as a radical, in the gas", "ligands": {"NHMe": "methylamido"}, "about": "Each species is calculated as one uncharged molecule in vacuum, in its lowest form found, whatever its form in a real solid, liquid or vapour. Molecules are chosen to fill series, and some have never been made.", "series": ["Loss of NHMe from M(NHMe)2 as a radical, in the gas", "Loss of X from ZnX2 as a radical, in the gas", "Loss of NHMe from Zn(NHMe)Z as a radical, in the gas"], "method": {"program": "The DFT code, in Gaussian basis sets, with all electrons and scalar relativity (X2C).", "structures": "Shapes, conformers and spins were searched with the learned potential OrbMol-v2. The lowest few of each spin were then relaxed in PBE0-D3(BJ), which also gave the harmonic vibrations. That used x2c-TZVPPall on C and H, and the energies' basis on other atoms.", "energies": "Single points on those structures, each with a search for lower electronic states, in x2c-TZVPPall (quadruple zeta from K on) with added diffuse functions, and with no counterpoise correction. Open shells are unrestricted, and so is a singlet where that lowers it. Each species has the spin that is lowest in ωB97M-V, which is the main method. ωB97M(2) is a double hybrid.", "CCSD(T)": "On restricted Hartree–Fock orbitals, in x2c-TZVPPall, plus MP2's change on going to x2c-QZVPPall with added diffuse functions. Hf to Hg instead have cc-pwCVTZ-PP and cc-pwCVQZ-PP, with core potentials. The valence is correlated, with any shells just under it, and the rest is frozen. It isn't extrapolated to a complete basis.", "thermal_terms": "An ideal gas at 1 bar, of rigid rotors with PBE0-D3(BJ)'s unscaled harmonic vibrations. The entropy of modes under about 100 cm⁻¹ is damped by Grimme's formula. Only one conformer counts, so entropies and free energies of floppy molecules are rough. All the methods share these terms, and the spin–orbit shift.", "charges_and_bond_orders": "Intrinsic charges and spin populations come from the DFT code's own form of intrinsic atomic orbitals, and bond orders are Wiberg–Mayer indices in similar orbitals.", "spin_orbit_coupling": "Only degenerate radicals' first-order lowering is counted, from their PBE0 orbitals, or for a free atom from the DFT code's built-in PBE atom."}, "check_against_measurements": "This reaction counts as unchecked, as the check had too few cases like it. On 36 measured main-group bond enthalpies (nearly all to H, halogens or alkyls, and none of them to Ga or In), ωB97M-V is off by a mean of 10 kJ/mol (3.1%), and passes the marks that were set beforehand.", "check_of_the_search": "Of 139 random reactions that were searched again, with 2.5 times the effort and other random starts, 0 of 263 species and 2 of 32 saddles came out over 4 kJ/mol lower. The largest fall in a barrier was 41 kJ/mol (13%). The reaction enthalpies moved by a mean of 0.1 kJ/mol (0.04%). That leaves out 1 whose repeat hadn't ended.", "products_less_reactants": {"enthalpy_at_298_K_kJ_per_mol": {"ωB97M-V": 317.4, "PBE0-D3(BJ)": 300.5, "r²SCAN-D4": 292.5, "ωB97M(2)": 325.3, "CCSD(T)": 333.2}, "agreement": "The 5 values agree on its sign. They span 41 kJ/mol, or 13% of ωB97M-V's.", "its_parts_kJ_per_mol": {"ωB97M-V electronic energy": 330.9, "spin–orbit shift": 0.0, "PBE0-D3(BJ) zero-point energy": -14.2, "heating to 298 K": 0.7}, "PBE0-D3(BJ)_entropy_at_298_K_J_per_mol_K": 171, "ωB97M-V_Gibbs_energy_at_1_bar_kJ_per_mol": {"298 K": 266, "500 K": 229, "700 K": 192}, "D3(BJ)_dispersion's_part_of_PBE0's_value_kJ_per_mol": 5.3}, "the_broken_bond_in_PBE0-D3(BJ)": {"ligand": "NHMe", "distances_Å": {"Zn–N": 1.788}, "bond_order": 0.56, "relaxed_force_constant_N_per_m": 320, "ligand's_intrinsic_charge_e": -0.67, "ligand's_Bader_charge_e": -0.53, "electronic_energy_to_part_the_unrelaxed_fragments_kJ_per_mol": 324, "their_relaxation_afterwards_kJ_per_mol": {"the rest": -7, "the ligand": -4}}, "ceilings_on_the_rate": {"method": "A rough ceiling, as no path was searched: the equilibrium constant, times the rate at which the two products would rejoin if every collision of hard spheres 5 Å across did so, and at most kT/h. A barrier to rejoining, a change of spin or the need to line up makes the real rate lower, perhaps by powers of ten. It's the forward rate alone, in the high-pressure limit, so a small molecule at a reactor's pressure can be far slower, and a surface far faster. The rates aren't checked against measurements, and an error of 10 kJ/mol changes one 8-fold at 300 °C. The methods share their entropies, whose error can be tenfold too, and isn't in the spread.", "200 °C": {"log10_of_the_rate_per_s": {"ωB97M-V": -15.9, "PBE0-D3(BJ)": -14.1, "r²SCAN-D4": -13.2, "ωB97M(2)": -16.8, "CCSD(T)": -17.7}, "spread_across_methods_in_powers_of_ten": 4.5, "in_ωB97M-V": {"set_by": "the products' parting", "ΔH_kJ_per_mol": 316, "log10_of_the_prefactor_of_exp(−ΔH/RT)_per_s": 18.9}}, "300 °C": {"log10_of_the_rate_per_s": {"ωB97M-V": -9.8, "PBE0-D3(BJ)": -8.2, "r²SCAN-D4": -7.5, "ωB97M(2)": -10.5, "CCSD(T)": -11.2}, "spread_across_methods_in_powers_of_ten": 3.7, "in_ωB97M-V": {"set_by": "the products' parting", "ΔH_kJ_per_mol": 315, "log10_of_the_prefactor_of_exp(−ΔH/RT)_per_s": 18.9}}, "400 °C": {"log10_of_the_rate_per_s": {"ωB97M-V": -5.4, "PBE0-D3(BJ)": -4.1, "r²SCAN-D4": -3.5, "ωB97M(2)": -6.1, "CCSD(T)": -6.7}, "spread_across_methods_in_powers_of_ten": 3.2, "in_ωB97M-V": {"set_by": "the products' parting", "ΔH_kJ_per_mol": 314, "log10_of_the_prefactor_of_exp(−ΔH/RT)_per_s": 18.9}}}, "species": [{"species": "Zn(NHMe)2", "name": "bis(methylamido)zinc", "formula": "C2H8N2Zn", "spin": "singlet", "starts_relaxed": {"by the learned potential": 32, "by DFT, until clearly higher": 1}, "in_PBE0-D3(BJ)": {"bonds_to_the_centre": [{"ligand": "NHMe", "count": 2, "distances_Å": {"Zn–N": 1.788}, "bond_order": 0.56, "relaxed_force_constant_N_per_m": 320, "ligand's_intrinsic_charge_e": -0.67}], "angles_degrees": {"N–Zn–N": [176]}, "centre's_charge_e": {"intrinsic": 1.34, "Bader": 1.06}, "dipole_moment_D": 0.67, "highest_filled_level_eV": -6.06, "orbital_gap_eV": 5.59, "zero_point_energy_kJ_per_mol": 280.6, "entropy_at_298_K_J_per_mol_K": 377, "strongest_harmonic_infrared_bands_[cm⁻¹,km/mol]": [[382, 106], [693, 64], [1147, 201], [2983, 261], [3028, 97]], "atoms_Å": "Zn 0.000 0.000 0.000; C -1.640 -2.368 -0.275; N -1.515 -0.949 -0.029; H -1.725 -2.969 0.641; H -0.767 -2.739 -0.816; H -2.513 -2.596 -0.898; H -2.333 -0.564 0.414; C 1.931 1.854 -1.098; N 1.536 0.912 -0.074; H 2.992 1.750 -1.356; H 1.761 2.904 -0.822; H 1.369 1.675 -2.017; H 2.081 1.010 0.766"}}, {"species": "Zn(NHMe)", "name": "(methylamido)zinc", "formula": "CH4NZn", "spin": "doublet", "⟨S²⟩_in_ωB97M-V": 0.756, "starts_relaxed": {"by the learned potential": 24, "by DFT, until clearly higher": 3}, "in_PBE0-D3(BJ)": {"bonds_to_the_centre": [{"ligand": "NHMe", "count": 1, "distances_Å": {"Zn–N": 1.887}, "bond_order": 0.59, "relaxed_force_constant_N_per_m": 157, "ligand's_intrinsic_charge_e": -0.66}], "centre's_charge_e": {"intrinsic": 0.66, "Bader": 0.46}, "centre's_intrinsic_spin_population": 0.65, "dipole_moment_D": 0.73, "highest_filled_level_eV": -5.59, "orbital_gap_eV": 2.98, "zero_point_energy_kJ_per_mol": 137.9, "entropy_at_298_K_J_per_mol_K": 303, "strongest_harmonic_infrared_bands_[cm⁻¹,km/mol]": [[589, 34], [1082, 31], [2988, 105], [3035, 28], [3091, 26]], "atoms_Å": "Zn 0.000 0.000 0.000; C 0.520 1.527 -2.411; N 0.750 0.275 -1.710; H -0.546 1.766 -2.409; H 1.051 2.398 -2.004; H 0.817 1.428 -3.461; H 1.742 0.064 -1.696"}}, {"species": "NHMe", "name": "methylaminyl radical", "formula": "CH4N", "smiles": "C[NH]", "spin": "doublet", "⟨S²⟩_in_ωB97M-V": 0.754}], "run_times": ["search over shapes, conformers and spins, with the learned potential OrbMol-v2, 3 runs (6 to 13 atoms): 15 to 78 s each on 4 vCPUs (AMD EPYC).", "PBE0-D3(BJ) relaxations and vibrations, in the DFT code, 3 runs (6 to 13 atoms): 23 to 208 s each on 4 vCPUs (AMD EPYC).", "single points in four functionals, with PBE0's charges and bond orders, in the DFT code, 3 runs (6 to 13 atoms): 20 to 129 s each on 4 vCPUs (AMD EPYC).", "CCSD(T) in a triple-zeta basis, and MP2 in a quadruple-zeta one, in the DFT code (13 atoms): 106 s on 16 vCPUs (AMD EPYC).", "CCSD(T) in a triple-zeta basis, and MP2 in a quadruple-zeta one, in the DFT code (7 atoms): 85 s on 8 vCPUs (AMD EPYC).", "CCSD(T) in a triple-zeta basis, and MP2 in a quadruple-zeta one, in the DFT code (6 atoms): 11 s on 4 vCPUs (AMD EPYC).", "PBE0-D3(BJ) single points of the two unrelaxed fragments, in the DFT code (7 atoms): 11 s on 4 vCPUs (AMD EPYC)."]}